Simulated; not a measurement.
{"formula": "SrSnI4", "space_group": "C2/m", "property": "Mössbauer parameters", "of": {"nucleus": "119Sn"}, "method": {"name": "r²SCAN+rVV10", "program": "dft", "known_error": "In our tests its isomer shifts missed 27 measured ones by 0.12 mm/s on average, and its splittings were typically a quarter off, and too large for tin(II)."}, "notes": ["The parameters are for atoms at rest. Velocities are for the γ ray of 23.87 keV. The splitting has the sign of eQVzz, for the excited level's tabulated quadrupole moment Q of −132 mb (Stone, IAEA, INDC(NDS)-0833, 2021).", "The isomer shift is against CaSnO₃ or SnO₂, from the density at the nucleus by a straight line that is fitted to the measured shifts of 27 sites. How well it ranks similar crystals hasn't been tested.", "Spin–orbit coupling is left out, which can move the gradients at and beside Sn and I. In our tests it moved some heavy elements' by next to nothing, and Bi's in Bi₂Se₃ by over half.", "The remaining notes are on the crystal's structure and ground state.", "The gap of a halide in r²SCAN+rVV10 is typically 25 to 35% too narrow, by our tests.", "With spin–orbit coupling a gap in r²SCAN+rVV10 is usually too narrow, so it needn't be nearer the real one than the gap without."], "values": {"sites": {"Sn": {"isomer_shift_mm_per_s": 4.06, "quadrupole_splitting_mm_per_s": -0.08, "Vzz_1e21_V_per_m2": 0.97, "asymmetry": 0.45, "Vzz_axis": "at 84° to its shortest bond (to I)"}}}, "structure": {"cell": {"a": 16.067, "b": 4.606, "c": 8.037, "beta": 119.8}, "sites": [["Sr", "2a", 0, 0, 0], ["Sn", "2d", 0, 0.5, 0.5], ["I", "4i", 0.1304, 0, 0.7898], ["I", "4i", 0.3692, 0, 0.6946]], "relaxed_in": "r²SCAN+rVV10", "starting_structure": "a calculated one, made by putting other elements into a structure from the Materials Project or the Crystallography Open Database and relaxing it with the learned potential PET-OMat"}, "ground_state": {"method": "r²SCAN+rVV10", "program": "dft", "energy_above_hull_meV_per_atom": 10, "magnetic_order": "none"}, "notes_on_the_results": {"notes": ["By Löwdin's projections, Sn's valence shell holds 1.97 s and 1.64 p electrons, of which the p orbital along the axis of Vzz holds 0.54 electrons, and the two across it 0.55 each on average. These counts move charge from anions to cations, so they compare only between sites with like neighbours, and to about 0.03 electron. In our tests an imbalance of under 0.2 electron followed the gradient poorly. In a few test crystals an s electron was worth about +3.6 mm/s of shift, and a p electron −0.4."]}, "run_times": {"this_property": ["r²SCAN+rVV10 single point with electric field gradients (6 atoms, 144 k-points): 39 s on 4 vCPUs (Intel Xeon).", "r²SCAN+rVV10 single point (6 atoms, 144 k-points): 47 s on 4 vCPUs (Intel Xeon).", "Together these used 5.7 vCPU-minutes."]}}